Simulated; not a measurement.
{"case": "Pt in place of Mo at the interface of MoSi₂(110) on Si(111)", "method": "The results below are calculated by density functional theory, and not measured. Each follows the name of its functional. The learned potential PET-MAD relaxed 179 starting structures. From its lowest and undistorted sites, r²SCAN in our DFT code (PAW, 500 eV, Gaussian smearing of 0.1 eV) relaxed 17 to 0.02 eV/Å on a shifted 3×3 k-mesh, and gave the listed sites' values on 6×6. The slab has a dipole correction. Its two ends are held, at the distance that PET-MAD's relaxation or else the clean cell gave, unless r²SCAN's stress across it was over 0.3 GPa and so reset that. HSE06, also in our DFT code, ran on the whole cell at r²SCAN's structures. Its value is its difference from r²SCAN on 4×4, added to r²SCAN's. Taking that on 3×3 instead moves the energies and shifts that are given by up to 0.01 eV. For 4 of HSE06's sites our DFT code warned that a state with a gap or unpaired electrons might lie lower, which wasn't pursued. Band edges are the bulk crystal's in the same functional, placed in the cell by the potential at its atoms. For the lower density, only each region's lowest site, and any undistorted rival of a distorted one, were relaxed again by r²SCAN in a wider cell, with spin where they had it and values on 3×3. The meshes leave a change of under about 0.03 eV between the densities unresolved. A site has spin only where a moment is given. Nothing has spin–orbit coupling.", "check_against_measurements": "This method failed its check against measurements: r²SCAN missed 14 segregation and partition energies at silicides and germanides by 0.46 eV (root mean square), against 0.28 eV for guessing zero, though nearly all of those rest on one study each and about half weren't at equilibrium. Its shifts at the lowest site missed 22 measured changes in the effective barrier, mostly at unknown densities of dopant, by 0.26 eV, against 0.29 eV for guessing no change, and had the right sign for only 11 of the 15 that were 0.1 eV or more. No measurement tested the segregation energy from the semiconductor's interior, which site is lowest, the barriers themselves, or any value in HSE06 or at the lower density.", "numerical_checks": "In 24 cases at contacts, r²SCAN single points in VASP came within 0.08 eV of our DFT code's for one segregation energy each and any shift, and a finer k-mesh moved those by up to 0.04 eV. A longer search found no lower site for that energy but for a form of Se in Si that only a dense sheet can take. A slab thinner by a fifth moved four dopants' energies at one contact by up to 0.07 eV from the semiconductor's interior and 0.13 eV from the metal's.", "limits": "This is one ordered interface at 0 K, with one dopant atom in each cell. It has no steps, dislocations, vacancies, clusters or second phases, which can dominate a real sample, and nothing tests whether so much of the dopant would dissolve.", "interface": "Calculated figures here are r²SCAN's, unless another method is named. MoSi₂ (C11b, space group I4/mmm, with a = 3.20 and c = 7.82 Å before straining) is laid with its (110) face on Si(111), and its [0 0 1] direction along the semiconductor's [1 −1 0]. The semiconductor has r²SCAN's own lattice, and the contact is strained to fit it, by −1.5% along that direction and −1.8% across it. That leaves it under a mean compression of 7.0 GPa, which a relaxed film lacks. That stress raises a dopant's energy inside the contact by about 0.22 eV for each 5 Å³ that it adds, and does the opposite for one that shrinks the crystal. This orientation was picked because it fits a small cell, and needn't be the one in which a real film grows. The Si ends in a plane of 4 Si. The next plane has 4 Si, and the one over it 6 Si and 3 Mo. At the interface, 4 Si lie off the contact's own sites, and are counted with it. The bonds from the semiconductor to the contact, up to 1.2 times the sum of the covalent radii, are 4 Si–Si of 2.34 to 2.37 Å. The slab has 29 Å of the semiconductor under 16 Å of the contact. The contact's far face is held on the strained crystal's sites, and is bare. Hydrogen closes every bond of the semiconductor's far face. The learned potential PET-MAD searched over where each crystal ends and how the two lie, with single atoms of Mo and Si added or removed, and r²SCAN relaxed 8 of its lowest structures. The lowest of those was taken. Short anneals with that potential then found no lower arrangement of the same atoms, and in r²SCAN another is only 0.05 eV higher. The search may have missed a lower structure, and kept only abrupt ones, so any mixing or further reaction of the two crystals is left out. The structure wasn't compared with a measured one.", "definitions": "The segregation energy is that of the cell with Pt on the lowest site found at the interface, less that with it on the lowest found in one side's interior, both in place of Mo. It is negative where the dopant prefers the interface, which reaches from about 3.1 Å under the boundary to 4.2 Å over it. The boundary is the height at which Si, below, meets MoSi₂. The energies in sites count from that lowest site at the interface. Every cell is neutral and has one dopant, so in an interior too the dopants form a sheet. Its carriers can pass to the other side, 1 to 2 nm away, so that reference isn't a bulk crystal's at a set Fermi level. The shift is the doped cell's barrier for electrons less the clean cell's, from the electrostatic potential at the deep atoms of each side, so that it includes any band bending in the first 1 to 2 nm. The barrier for holes changes by as much the other way. A barrier lies between the Fermi level and a band edge of bulk Si, and is negative where the Fermi level is in that band. Pt was also tried in place of Si or as an interstitial, with DFT only where the potential put that near the lowest. Sites that replace different atoms are compared at the chemical potentials that the crystals Si and MoSi₂ set.", "warnings": ["Some of these results are doubtful; see the notes after them."], "dopant_density_in_1e14_per_cm2": 1.95, "segregation_energy_eV": {"from the interior of MoSi₂": {"r2SCAN": -1.72, "HSE06": -1.81}}, "electron_barrier_shift_eV": {"r2SCAN": -0.11, "HSE06": -0.11}, "lowest_site_at_the_interface": {"relaxed_in": "r2SCAN", "place": "the second atomic layer of MoSi₂", "sort": "in place of Mo", "height_over_the_boundary_A": 3.3, "neighbours": "9 Si at 2.54 to 2.74 Å and 2 Mo at 3.02 to 3.05 Å", "replaces_atom": 89}, "barriers_eV": {"r2SCAN": {"clean": {"for electrons": 0.31, "for holes": 0.47}, "doped": {"for electrons": 0.2, "for holes": 0.58}}, "HSE06": {"clean": {"for electrons": 0.44, "for holes": 0.71}, "doped": {"for electrons": 0.33, "for holes": 0.82}}}, "at_a_lower_density_in_r2SCAN": {"dopant_density_in_1e14_per_cm2": 0.49, "segregation_energy_eV": {"from the interior of MoSi₂": -1.45}, "electron_barrier_shift_eV": -0.09, "neighbours_at_the_interface": "9 Si at 2.52 to 2.90 Å and 2 Mo at 2.98 to 3.03 Å"}, "over_all_sorts_of_site_in_r2SCAN": {"lowest_sort": {"at the interface": "in place of Si", "inside Si": "in place of Si", "inside MoSi₂": "in place of Mo"}, "segregation_energy_eV": {"from the interior of Si": -1.46, "from the interior of MoSi₂": -2.25}, "electron_barrier_shift_eV": 0.23}, "sites": [{"relaxed_in": "r2SCAN", "place": "the interior of Si", "sort": "in place of Si", "height_over_the_boundary_A": -14.4, "neighbours": "4 Si at 2.33 to 2.35 Å", "replaces_atom": 36, "counts_as_the_interface": false, "energy_eV": {"r2SCAN": 0.93}}, {"relaxed_in": "r2SCAN", "place": "the first atomic layer of MoSi₂", "sort": "in place of Si", "height_over_the_boundary_A": 1.1, "neighbours": "6 Si at 2.37 to 2.60 Å and 2 Mo at 3.01 to 3.04 Å", "replaces_atom": 83, "largest_move_of_another_atom_A": 1.2, "counts_as_the_interface": true, "energy_eV": {"r2SCAN": -0.52, "HSE06": -0.44}, "electron_barrier_shift_eV": {"r2SCAN": 0.23, "HSE06": 0.35}}, {"relaxed_in": "r2SCAN", "place": "the second atomic layer of MoSi₂", "sort": "in place of Mo", "height_over_the_boundary_A": 3.2, "neighbours": "9 Si at 2.43 to 2.65 Å and 2 Mo at 3.10 to 3.16 Å", "replaces_atom": 98, "counts_as_the_interface": true, "energy_eV": {"r2SCAN": 0.49}, "electron_barrier_shift_eV": {"r2SCAN": -0.22}}, {"relaxed_in": "r2SCAN", "place": "the second atomic layer of MoSi₂", "sort": "in place of Mo", "height_over_the_boundary_A": 3.3, "neighbours": "9 Si at 2.53 to 2.99 Å and 2 Mo at 3.02 to 3.06 Å", "replaces_atom": 107, "largest_move_of_another_atom_A": 0.8, "counts_as_the_interface": true, "energy_eV": {"r2SCAN": 0.29}, "electron_barrier_shift_eV": {"r2SCAN": -0.12}}, {"relaxed_in": "r2SCAN", "place": "the second atomic layer of MoSi₂", "sort": "in place of Mo", "height_over_the_boundary_A": 3.3, "neighbours": "9 Si at 2.54 to 2.74 Å and 2 Mo at 3.02 to 3.05 Å", "replaces_atom": 89, "counts_as_the_interface": true, "energy_eV": {"r2SCAN": 0.0, "HSE06": 0.0}, "electron_barrier_shift_eV": {"r2SCAN": -0.11, "HSE06": -0.11}}, {"relaxed_in": "r2SCAN", "place": "the second atomic layer of MoSi₂", "sort": "in place of Mo", "height_over_the_boundary_A": 3.4, "neighbours": "8 Si at 2.46 to 2.68 Å and 2 Mo at 2.99 to 3.00 Å", "replaces_atom": 107, "moved_off_that_site_A": 0.5, "largest_move_of_another_atom_A": 1.0, "counts_as_the_interface": true, "energy_eV": {"r2SCAN": 0.05, "HSE06": -0.08}, "electron_barrier_shift_eV": {"r2SCAN": 0.22, "HSE06": 0.25}}, {"relaxed_in": "r2SCAN", "place": "the interior of MoSi₂", "sort": "in place of Mo", "height_over_the_boundary_A": 7.4, "neighbours": "10 Si at 2.55 to 2.83 Å and 4 Mo at 3.03 to 3.41 Å", "replaces_atom": 104, "counts_as_the_interface": false, "energy_eV": {"r2SCAN": 1.77}, "raises_the_upper_ends_levels_against_the_lowers_by_eV": {"r2SCAN": 0.14}}, {"relaxed_in": "r2SCAN", "place": "the interior of MoSi₂", "sort": "in place of Mo", "height_over_the_boundary_A": 7.8, "neighbours": "10 Si at 2.55 to 2.93 Å and 4 Mo at 3.04 to 3.54 Å", "replaces_atom": 104, "counts_as_the_interface": false, "energy_eV": {"r2SCAN": 1.72, "HSE06": 1.81}}], "change_in_an_electrons_potential_energy": {"about": "In r²SCAN, with the dopant on that lowest site: the median over the other atoms in slices of 4 Å, against the deep atoms of Si.", "height_over_the_boundary_A": [-30, -27, -23, -18, -14, -10, -6, -2, 2, 6, 10, 13, 17], "eV": [0.0, 0.0, 0.0, 0.0, 0.0, 0.0, -0.01, -0.04, -0.2, 0.07, 0.1, 0.11, 0.11]}, "structures": {"about": "Cartesian positions in Å, both relaxed in r²SCAN. The doped one has the lowest site at the interface, and began from PET-MAD's relaxed structure. Atoms count from 1.", "cell": [[7.6993, 0.0, 0.0], [-3.8496, 6.6678, 0.0], [0.0, 0.0, 61.3805]], "boundary_z": 38.17, "held_atoms": [1, 2, 8, 9, 15, 16, 22, 23, 29, 30, 31, 32, 122, 123, 124, 125, 126, 127, 134, 135, 136, 137, 138, 139, 146, 147, 148, 149, 150, 151], "clean": ["Si -1.913 3.330 7.995", "Si 0.012 4.442 8.755", "Si 0.013 4.442 11.109", "Si 1.937 5.554 11.895", "Si 1.938 5.554 14.252", "Si -3.837 6.665 15.038", "Si -3.837 6.665 17.395", "Si -3.837 6.664 7.995", "Si 1.937 1.108 8.755", "Si 1.938 1.108 11.109", "Si 3.862 2.220 11.895", "Si 3.862 2.220 14.252", "Si -1.913 3.331 15.038", "Si -1.912 3.331 17.395", "Si 1.937 3.331 7.995", "Si 3.862 4.442 8.755", "Si 3.862 4.442 11.109", "Si -1.912 5.553 11.896", "Si -1.912 5.554 14.252", "Si 0.012 6.665 15.037", "Si 0.013 6.665 17.394", "Si 0.012 6.664 7.995", "Si 5.787 1.108 8.755", "Si 5.787 1.108 11.109", "Si 0.012 2.220 11.896", "Si 0.013 2.220 14.252", "Si 1.937 3.331 15.037", "Si 1.938 3.332 17.394", "H -1.912 3.331 6.500", "H -3.838 6.665 6.500", "H 1.937 3.331 6.500", "H 0.012 6.664 6.500", "Si 1.937 1.109 18.180", "Si 1.937 1.109 20.537", "Si 3.861 2.221 21.324", "Si 3.861 2.221 23.682", "Si -1.913 3.333 24.465", "Si -1.913 3.332 26.822", "Si 0.010 4.443 27.612", "Si 0.007 4.442 29.970", "Si 1.933 5.554 30.750", "Si 0.013 4.443 18.180", "Si 0.013 4.444 20.537", "Si 1.937 5.555 21.326", "Si 1.937 5.555 23.684", "Si -3.836 6.668 24.465", "Si -3.834 6.669 26.821", "Si 1.937 1.111 27.620", "Si 1.939 1.112 29.983", "Si 3.874 2.230 30.744", "Si 5.786 1.109 18.181", "Si 5.787 1.109 20.539", "Si 0.012 2.221 21.322", "Si 0.012 2.222 23.679", "Si 1.936 3.332 24.469", "Si 1.935 3.332 26.827", "Si 3.861 4.447 27.604", "Si 3.860 4.449 29.958", "Si -1.918 5.552 30.759", "Si 3.862 4.443 18.181", "Si 3.862 4.443 20.538", "Si -1.912 5.555 21.322", "Si -1.912 5.555 23.679", "Si 0.010 6.666 24.469", "Si 0.010 6.666 26.826", "Si 5.788 1.109 27.604", "Si 5.788 1.107 29.958", "Si 0.004 2.220 30.759", "Si 1.926 5.549 33.108", "Si 3.847 6.659 33.900", "Si 3.828 6.648 36.260", "Si 1.901 1.090 37.035", "Si 1.814 1.041 39.370", "Si 3.888 2.237 33.097", "Si -1.900 3.342 33.954", "Si -1.870 3.360 36.341", "Si 0.089 4.489 37.022", "Si 0.839 4.923 39.224", "Si -1.922 5.551 33.118", "Si 3.850 0.017 33.863", "Si 3.852 0.022 36.209", "Si 5.766 1.119 37.038", "Si 5.551 0.653 39.332", "Si 0.002 2.217 33.118", "Si 1.945 3.314 33.862", "Si 1.949 3.313 36.208", "Si 3.854 4.425 37.037", "Si 3.348 4.470 39.333", "Mo 3.651 2.101 41.125", "Si 0.976 6.480 41.372", "Si 2.255 4.263 41.372", "Mo 5.531 3.187 43.516", "Si 6.825 0.958 43.441", "Si 4.248 5.422 43.442", "Mo -0.229 4.306 45.781", "Si 1.061 2.067 45.776", "Si -1.523 6.543 45.776", "Mo -0.219 4.312 41.411", "Si 0.972 2.150 41.175", "Si -1.497 6.425 41.176", "Mo 1.708 5.424 43.544", "Si 3.007 3.172 43.493", "Si 4.256 1.008 43.493", "Mo 3.632 6.535 45.767", "Si 4.909 4.299 45.766", "Si 6.182 2.091 45.766", "Mo 3.594 6.514 41.117", "Si 4.988 4.286 41.163", "Si 6.212 2.166 41.162", "Mo 1.692 0.970 43.429", "Si -0.880 5.413 43.540", "Si 0.402 3.188 43.540", "Mo 3.610 2.077 45.772", "Si 1.062 6.522 45.786", "Si 2.334 4.316 45.786", "Mo 1.698 5.418 48.053", "Si 2.986 3.185 48.056", "Si 4.257 0.983 48.056", "Mo 3.622 6.529 50.330", "Si 4.912 4.296 50.329", "Si 6.182 2.094 50.328", "Mo 1.698 0.973 52.604", "Si -0.863 5.409 52.604", "Si 0.409 3.205 52.604", "Mo 3.623 2.084 54.880", "Si 1.062 6.520 54.880", "Si 2.334 4.316 54.880", "Mo 1.697 0.973 48.056", "Si -0.865 5.408 48.056", "Si 0.407 3.204 48.056", "Mo 3.623 2.084 50.331", "Si 1.063 6.519 50.331", "Si 2.333 4.317 50.331", "Mo 5.548 3.196 52.604", "Si 6.837 0.963 52.604", "Si 4.259 5.428 52.604", "Mo -0.227 4.307 54.880", "Si 1.062 2.075 54.880", "Si -1.516 6.539 54.880", "Mo 5.544 3.194 48.049", "Si 6.837 0.962 48.048", "Si 4.257 5.429 48.048", "Mo -0.227 4.307 50.329", "Si 1.062 2.073 50.331", "Si -1.517 6.540 50.331", "Mo 1.698 5.418 52.604", "Si 2.987 3.186 52.604", "Si 4.259 0.983 52.604", "Mo 3.623 6.529 54.880", "Si 4.912 4.297 54.880", "Si 6.184 2.094 54.880"], "doped": ["Si -1.913 3.330 7.875", "Si 0.012 4.442 8.634", "Si 0.047 4.461 10.988", "Si 1.975 5.575 11.775", "Si 2.001 5.590 14.131", "Si -3.771 6.704 14.917", "Si -3.744 6.720 17.274", "Si -3.837 6.664 7.875", "Si 1.937 1.108 8.634", "Si 1.971 1.127 10.988", "Si 3.899 2.241 11.775", "Si 3.926 2.256 14.131", "Si -1.846 3.370 14.918", "Si -1.820 3.385 17.275", "Si 1.937 3.331 7.875", "Si 3.862 4.442 8.634", "Si 3.896 4.461 10.988", "Si -1.875 5.575 11.775", "Si -1.849 5.590 14.132", "Si 0.079 6.704 14.917", "Si 0.105 6.719 17.274", "Si 0.012 6.664 7.875", "Si 5.787 1.108 8.634", "Si 5.821 1.127 10.988", "Si 0.050 2.241 11.775", "Si 0.076 2.256 14.131", "Si 2.004 3.370 14.917", "Si 2.030 3.386 17.274", "H -1.912 3.331 6.380", "H -3.838 6.665 6.380", "H 1.937 3.331 6.380", "H 0.012 6.664 6.380", "Si 2.033 1.166 18.060", "Si 2.059 1.181 20.417", "Si 3.987 2.295 21.203", "Si 4.014 2.310 23.560", "Si -1.757 3.424 24.345", "Si -1.730 3.441 26.702", "Si 0.200 4.555 27.485", "Si 0.228 4.573 29.840", "Si 2.156 5.687 30.635", "Si 0.109 4.499 18.060", "Si 0.135 4.515 20.418", "Si 2.062 5.628 21.206", "Si 2.087 5.644 23.564", "Si -3.682 6.758 24.346", "Si -3.655 6.775 26.703", "Si 2.119 1.219 27.504", "Si 2.142 1.234 29.868", "Si 4.081 2.354 30.627", "Si 5.883 1.165 18.061", "Si 5.909 1.180 20.418", "Si 0.138 2.295 21.202", "Si 0.164 2.310 23.559", "Si 2.092 3.421 24.347", "Si 2.118 3.436 26.704", "Si 4.045 4.554 27.484", "Si 4.072 4.570 29.838", "Si -1.697 5.669 30.632", "Si 3.958 4.500 18.061", "Si 3.983 4.515 20.418", "Si -1.787 5.629 21.203", "Si -1.761 5.644 23.559", "Si 0.165 6.759 24.348", "Si 0.190 6.776 26.705", "Si 5.971 1.219 27.485", "Si 5.997 1.236 29.840", "Si 0.214 2.359 30.636", "Si 2.191 5.709 32.996", "Si 4.137 6.831 33.747", "Si 4.165 6.846 36.094", "Si 2.237 1.293 36.943", "Si 2.196 1.263 39.345", "Si 4.110 2.372 32.981", "Si -1.686 3.471 33.856", "Si -1.684 3.471 36.260", "Si 0.275 4.607 36.885", "Si 0.861 4.957 39.134", "Si -1.667 5.674 32.989", "Si 4.098 0.151 33.743", "Si 4.126 0.151 36.087", "Si 6.069 1.201 36.905", "Si 5.989 0.421 39.137", "Si 0.233 2.385 32.993", "Si 2.182 3.475 33.747", "Si 2.193 3.500 36.092", "Si 4.077 4.651 36.914", "Si 3.341 4.985 39.137", "Pt 3.626 2.090 41.409", "Si 0.990 6.499 41.297", "Si 2.274 4.261 41.291", "Mo 5.496 3.168 43.516", "Si 6.781 0.957 43.452", "Si 4.225 5.386 43.457", "Mo -0.258 4.289 45.776", "Si 1.027 2.052 45.763", "Si -1.553 6.520 45.765", "Mo -0.243 4.298 41.309", "Si 0.906 2.080 41.085", "Si -1.583 6.404 41.076", "Mo 1.664 5.399 43.514", "Si 2.941 3.174 43.597", "Si 4.224 0.949 43.596", "Mo 3.598 6.515 45.770", "Si 4.884 4.284 45.759", "Si 6.158 2.077 45.762", "Mo 3.546 6.477 41.263", "Si 4.895 4.252 41.017", "Si 6.130 2.104 40.969", "Mo 1.662 0.953 43.453", "Si -0.914 5.387 43.479", "Si 0.361 3.171 43.479", "Mo 3.585 2.062 45.786", "Si 1.037 6.494 45.799", "Si 2.298 4.308 45.801", "Mo 1.680 5.407 48.056", "Si 2.967 3.174 48.065", "Si 4.238 0.971 48.065", "Mo 3.613 6.524 50.330", "Si 4.903 4.292 50.328", "Si 6.174 2.089 50.328", "Mo 1.698 0.973 52.604", "Si -0.863 5.409 52.604", "Si 0.409 3.205 52.604", "Mo 3.623 2.084 54.881", "Si 1.062 6.520 54.881", "Si 2.334 4.316 54.881", "Mo 1.678 0.962 48.054", "Si -0.885 5.396 48.049", "Si 0.386 3.192 48.050", "Mo 3.614 2.079 50.332", "Si 1.053 6.514 50.334", "Si 2.324 4.312 50.334", "Mo 5.548 3.196 52.604", "Si 6.837 0.963 52.604", "Si 4.259 5.428 52.604", "Mo -0.227 4.307 54.881", "Si 1.062 2.075 54.881", "Si -1.516 6.539 54.881", "Mo 5.525 3.183 48.051", "Si 6.819 0.953 48.048", "Si 4.240 5.417 48.048", "Mo -0.236 4.302 50.328", "Si 1.052 2.068 50.329", "Si -1.527 6.534 50.329", "Mo 1.698 5.418 52.604", "Si 2.987 3.186 52.604", "Si 4.259 0.983 52.604", "Mo 3.623 6.529 54.881", "Si 4.912 4.297 54.881", "Si 6.184 2.094 54.881"]}, "notes_on_the_results": {"warnings": ["At the interface r²SCAN puts Pt 0.52 eV lower in place of Si, so the main values aren't those of its lowest site.", "In r²SCAN a site in the second atomic layer of MoSi₂ is only 0.05 eV over the interface's lowest and gives a shift of +0.22 eV, so the shift hangs on which is taken.", "HSE06 puts another of the sites 0.08 eV under r²SCAN's lowest, which the main values keep.", "In r²SCAN the fit leaves MoSi₂ under a mean pressure of 7.0 GPa, which can move a misfitting dopant's energy there by tenths of an eV from a relaxed film's.", "In r²SCAN the segregation energy from MoSi₂ changes by +0.27 eV at the lower density, so the main value isn't a lone dopant's."]}, "run_times": ["r²SCAN relaxation in our DFT code, 27 runs (151 to 152 atoms): 115 to 607 s each on 16 vCPUs (AMD EPYC, Intel Xeon).", "search of the dopant's sites with the learned potential PET-MAD (151 atoms): 579 s on 16 vCPUs (AMD EPYC).", "r²SCAN single point in our DFT code, 22 runs (2 to 151 atoms): 3 to 750 s each on 16 vCPUs (AMD EPYC).", "HSE06 single point in our DFT code, 10 runs (151 atoms): 215 to 497 s each on 32 vCPUs (AMD EPYC).", "HSE06 single point in our DFT code (2 atoms): 7 s on 16 vCPUs (AMD EPYC).", "HSE06 single point in our DFT code (3 atoms): 30 s on 16 vCPUs (AMD EPYC).", "r²SCAN relaxation in our DFT code, 3 runs (604 atoms): 1,028 to 1,195 s each on 60 vCPUs (AMD EPYC, Intel Xeon).", "r²SCAN single point in our DFT code, 3 runs (604 atoms): 252 to 1,172 s each on 60 vCPUs (AMD EPYC, Intel Xeon).", "r²SCAN band edges of a bulk crystal in our DFT code, 2 runs (2 atoms): 5 s each on 16 vCPUs (AMD EPYC).", "HSE06 band edges of a bulk crystal in our DFT code (2 atoms): 7 s on 16 vCPUs (AMD EPYC)."]}